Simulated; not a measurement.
{"formula": "Pd8PTe2", "space_group": "C2/m", "property": "relaxed structure and formation energy", "method": {"name": "r²SCAN", "program": "our DFT code", "known_error": "On compounds other than oxides and halides in our tests, it missed measured formation enthalpies by 0.06 eV per atom and volumes by 1.6% on average. Its competing phases and elements may have used any of our builds. Put on one zero, their energies agreed within 0.13 meV per atom in nine of ten, but about one magnetic run in fifty ended in another state."}, "notes": ["DFT took every step of the relaxation. No distortion of lower symmetry was looked for, except any that an order of spins or orbitals brings, so the crystal may be unstable against one.", "The values with spin–orbit coupling rest on a further run, with no atom moved. All the others leave it out. In our tests on six compounds, our DFT code and VASP differed by 0.01 eV per atom on average in the coupling's effect on the formation energy.", "The hull is built from a list of measured and predicted phases of these elements, in the same method. Most of those were relaxed by a learned potential and then loosely by DFT, which in a few left the potential's cell as it was.", "In our tests the cohesive energies of 22 transition metals missed by 0.4 eV per atom on average, and a compound carries its elements' errors in proportion.", "The states at the Fermi level are averaged over about 0.1 eV.", "A label such as Pd1 counts that element's sites, in the structure's order.", "Our list of phases has no other structure of this formula, so none was compared."], "values": {"formation_energy_eV_per_atom": -0.314, "energy_above_hull_meV_per_atom": 69, "cohesive_energy_eV_per_atom": 4.02, "band_gap_eV": 0.0, "states_at_fermi_level_per_eV_per_atom": 0.45, "unenhanced_sommerfeld_coefficient_mJ_per_K2_per_mol_of_atoms": 1.05, "density_g_per_cm3": 10.39, "volume_Å3_per_atom": 16.53, "magnetic_order": "none", "formation_energy_with_spin_orbit_eV_per_atom": -0.304, "band_gap_with_spin_orbit_eV": 0.0, "states_at_fermi_level_with_spin_orbit_per_eV_per_atom": 0.45, "dimensions_of_bonding": 3, "is_polar": false, "nearest_neighbours_Å": {"Pd–P": 2.31, "Pd–Te": 2.69}, "neighbours": {"Pd1": "1 P at 2.31 Å, 2 Te at 2.77 Å and 6 Pd at 2.78 to 2.96 Å [1 more Te at 3.45 Å]", "Pd2": "1 P at 2.31 Å, 3 Te (2 at 2.78 and 1 at 2.86 Å) and 6 Pd at 2.83 to 2.94 Å [PdPTe₃ tetrahedron, angles 98 to 118°]", "Pd3": "4 Te (1 at 2.69, 2 at 2.85 and 1 at 3.30 Å) and 8 Pd at 2.88 to 3.07 Å", "Pd4": "2 P at 2.60 Å, 2 Te at 2.69 and 3.17 Å and 8 Pd at 2.72 to 3.29 Å [PdP₂Te₂ tetrahedron, uneven bonds, angles 103 to 117°]", "P": "8 Pd (4 at 2.31 and 4 at 2.60 Å) [distorted PPd₈ cube]", "Te": "11 Pd at 2.69 to 3.30 Å"}, "lowest_mixture_of_other_formulas": [{"formula": "Pd3Te2", "space_group": "R32", "share_of_atoms": 0.455, "formation_energy_eV_per_atom": -0.398, "structure_is_from": "OQMD"}, {"formula": "Pd6P", "space_group": "P2_1/c", "share_of_atoms": 0.424, "formation_energy_eV_per_atom": -0.331, "structure_is_from": "the Materials Project"}, {"formula": "Pd3P", "space_group": "Pnma", "share_of_atoms": 0.121, "formation_energy_eV_per_atom": -0.509, "structure_is_from": "the Materials Project"}], "energy_above_that_mixture_meV_per_atom": 69}, "structure": {"cell": {"a": 14.72, "b": 4.441, "c": 5.969, "beta": 111.26}, "sites": [["Pd", "4i", 0.1026, 0, 0.3996], ["Pd", "4i", 0.1417, 0, 0.9192], ["Pd", "4i", 0.3051, 0, 0.7499], ["Pd", "4i", 0.4861, 0, 0.2134], ["P", "2a", 0, 0, 0], ["Te", "4i", 0.323, 0, 0.3172]], "relaxed_in": "r²SCAN", "before_relaxation": {"source": "a calculated one from the Alexandria database", "space_group": "C2/m", "cell": {"a": 14.762, "b": 4.483, "c": 6.006, "beta": 111.23}, "sites": [["Pd", "4i", 0.1047, 0, 0.3994], ["Pd", "4i", 0.142, 0, 0.9172], ["Pd", "4i", 0.3068, 0, 0.7563], ["Pd", "4i", 0.4862, 0, 0.2161], ["P", "2a", 0, 0, 0], ["Te", "4i", 0.3213, 0, 0.3176]]}}, "notes_on_the_results": {"notes": ["Through its 0 to 2 P and 2 to 4 Te, each Pd shares a face with 0 to 1 Pd, edges with 4 to 7 Pd, and corners with 19 to 23 Pd (Pd–Te/P–Pd 61 to 180°).", "The formation energy is relative to fcc Pd (ferromagnetic in r²SCAN, unlike the real metal; the moments lower that metal by about 10 meV per Pd atom), black P (measured enthalpies usually start from red P or else from white P, which lies higher) and trigonal Te.", "No lower state came from starting with parallel spins."]}, "run_times": {"relaxation_and_ground_state": ["The learned potential PET-MAD, first guess at the structure, which DFT may not use (11 atoms): 17 s on 4 vCPUs (Intel Xeon).", "Our DFT code, r²SCAN single point, 4 runs (11 atoms): from 14 s (200 k-points, light settings) to 19 s (60 k-points, spin-polarised) on 4 vCPUs (AMD EPYC), summing to 65 s.", "Our DFT code, r²SCAN single point, 6 runs (11 atoms): from 9 s (192 k-points, spin-polarised, light settings) to 20 s (540 k-points) on 16 vCPUs (AMD EPYC), summing to 77 s.", "Our DFT code, r²SCAN relaxation, 3 runs (11 atoms): from 7 s (80 k-points, 4 steps) to 29 s (225 k-points, 10 steps) on 16 vCPUs (AMD EPYC), summing to 50 s.", "Our DFT code, r²SCAN single point with band energies (11 atoms, 243 k-points, bands at 338 k-points): 22 s on 16 vCPUs (Intel Xeon).", "Our DFT code, r²SCAN single point with density of states (11 atoms, 135 k-points, 1,080-point k-mesh for the density of states): 13 s on 16 vCPUs (AMD EPYC).", "Our DFT code, r²SCAN+SOC single point with density of states (11 atoms, 135 k-points, 1,080-point k-mesh for the density of states): 59 s on 16 vCPUs (AMD EPYC).", "Together these used 64 vCPU-minutes."]}}